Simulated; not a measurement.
{"formula": "W3PdB3", "space_group": "Cmcm", "property": "optical response and colour of a metal", "method": {"name": "r²SCAN", "program": "dft", "known_error": "In our tests on 21 metals, its reflectance near 633 nm missed the measured one by 4 percentage points in the median, but by 19 to 28 in copper, TiN and AuAl₂, and in an earlier test by 38 in VN."}, "notes": ["The spectrum is that of independent particles, without local fields or spin–orbit coupling. The free electrons' damping isn't calculated, but taken as 0.1 eV. The transitions between bands are smeared by 0.1 eV, and their lifetimes, which would smooth peaks and dips, are left out.", "A reflectance is a flat surface's at normal incidence, and the colour is that of its mirror reflection in daylight. They and ε are means over polarisations. The film is free-standing and has that mean ε, and the sunlight is AM1.5G. The sphere is far smaller than the wavelength, and a value for a range is a mean over photon energy.", "The lowest plasmon is taken as the first energy at which ε₁ rises through zero with an ε₂ under 2, or under 5 if that zero is sharp."], "structure": {"cell": {"a": 3.212, "b": 8.641, "c": 11.143}, "sites": [["W", "4c", 0, 0.0022, 0.25], ["W", "8f", 0, 0.2851, 0.1157], ["Pd", "4a", 0, 0, 0], ["B", "4c", 0, 0.7104, 0.25], ["B", "8f", 0, 0.4031, 0.6134]], "relaxed_in": "r²SCAN", "starting_structure": "a guess, made by putting other elements into another crystal's structure, and relaxing or resizing it with learned potentials"}, "values": {"unscreened_plasma_energy_of_free_electrons_eV": 4.19, "least_unscreened_plasma_energy_over_polarisations_eV": 4.12, "polarisation_of_plasmon_and_onset": "none, as they are those of the mean ε", "lowest_plasmon_eV": null, "interband_onset_eV": null, "reflectance_percent": {"450 nm": 54, "550 nm": 56, "633 nm": 55, "650 nm": 55}, "permittivity_at_633_nm": {"ε1": 5.8, "ε2": 25}, "interband_ε2": {"0.5 eV": 40, "0.75 eV": 48, "1 eV": 47, "1.25 eV": 33, "1.5 eV": 31, "2 eV": 25, "3 eV": 18, "5 eV": 11}, "colour_CIELAB": {"L*": 79, "a*": -2, "b*": 2, "C*": 2}, "sunlight_absorbed_by_an_opaque_piece_percent": 42, "daylight_through_a_10_nm_film_percent": 17, "width_of_hyperbolic_range_eV": 0.0, "absorption_of_a_small_sphere_in_water_um2_per_um3": {"400 to 700 nm": 11, "700 to 1350 nm": 4.0}, "mean_interband_ε2_from_800_to_2500_nm": 41}, "ground_state": {"method": "r²SCAN", "program": "dft", "energy_above_hull_meV_per_atom": 95, "magnetic_order": "none"}, "notes_on_the_results": {"notes": ["The free electrons' plasma energy is 4.19 eV (4.2 along a, 4.1 along b and 4.2 along c). The mean ε₁ first rises through zero at 0.58 eV, but with an ε₂ of 52 that is too damped to count as a plasmon. The mean ε has no plasmon up to 24 eV.", "Up to 8 eV, the mean ε₂ of the transitions between bands has a local peak of 49 at 0.8 eV. It is already over 1 at 0.3 eV, the lowest energy that is looked at, so no onset is given.", "At 633 nm, by axis, ε is 13 + 26i along a, 5.5 + 23i along b and −1.5 + 25i along c. Depending on the polarisation, it reflects 53% along a, 53% along b and 59% along c, a contrast of 6 points.", "The absorption of a small sphere of it in water has no strong, clear peak between 0.5 and 5 eV, but rises to 41 μm² per μm³ by 5 eV. The sphere's plasmon needs ε₁ near −3.5 and a small ε₂.", "From 4.63 eV to 6.04 eV, ε₁ is negative for one polarisation and positive for another, and that is the widest of several such stretches. But to count as hyperbolic it has to be larger in size than ε₂ in both, and no such range is 0.05 eV wide. Within that stretch it comes nearest at 5.36 eV, where ε is −1.5 + 11i along a, 1.9 + 11i along b and 2.1 + 11i along c."]}, "run_times": {"this_property": ["r²SCAN single point with independent-particle optics (14 atoms, 450 k-points, 225-point k-mesh for the optics, 164 bands, k·p interpolation between the k-points): 95 s on 4 vCPUs (AMD EPYC)."]}}